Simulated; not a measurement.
{"formula": "C12H16CdN2O8", "space_group": "C2/m", "property": "relaxed structure and formation energy", "method": {"name": "r²SCAN+rVV10", "program": "dft", "known_error": "On molecular and organic crystals with hydrogen in our tests, none with a Hubbard U, it put 14 formation energies 0.1 eV per atom below their measured enthalpies, and made volumes 5% too small, on average. Its competing phases and elements may have used any of our builds. Put on one zero, their energies agreed within 0.13 meV per atom in nine of ten, but about one magnetic run in fifty ended in another state."}, "notes": ["The hull is built from a list of measured and predicted phases of these elements, in the same method. Most of those were relaxed by a learned potential and then loosely by DFT, which in a few left the potential's cell as it was.", "The formation energy leaves out zero-point energy, which matters with so much hydrogen.", "The cohesive energy is relative to free atoms, and not to free molecules.", "An organic compound can lie far above the hull and still keep, since its bonds change only over high barriers.", "The groups are judged by their atoms' distances, and leave out bonds to metals.", "A label such as H1 counts that element's sites, in the structure's order.", "The formation energy is relative to N₂ molecules, H₂ molecules, hcp Cd, graphite and O₂ molecules.", "Our list of phases has no other structure of this formula, so none was compared.", "In a crystal of molecules, the gap in r²SCAN+rVV10 was typically 35 to 45% narrower than by G₀W₀ in our tests."], "values": {"formation_energy_eV_per_atom": -0.551, "energy_above_hull_meV_per_atom": 139, "cohesive_energy_eV_per_atom": 4.75, "band_gap_eV": 3.66, "gap_is_direct": false, "least_direct_gap_eV": 3.8, "density_g_per_cm3": 1.96, "volume_Å3_per_atom": 9.31, "magnetic_order": "none", "covalent_groups_of_non_metals_per_formula_unit": {"C6H4NO2": 2, "H2O": 4}, "dimensions_of_bonding": 0, "is_polar": false, "nearest_neighbours_Å": {"H–O": 0.98, "H–C": 1.08, "C–O": 1.26, "N–C": 1.33, "C–C": 1.39, "N–Cd": 2.31}, "neighbours": {"N": "2 C at 1.33 and 1.34 Å (119° apart) and 1 Cd at 2.31 Å", "H1, H2, H3 and H4": "1 C at 1.08 to 1.09 Å", "H5 and H6": "1 O at 0.98 Å, facing 1 O at 1.70 to 1.71 Å (O–H···O 164 to 173°)", "Cd": "2 N at 2.31 Å and 4 O at 2.33 Å [CdN₂O₄ octahedron]", "C1 and C4": "1 H at 1.08 to 1.09 Å, 1 N at 1.33 to 1.34 Å and 1 C at 1.39 Å (N–C–C 122 to 123°)", "C2": "2 O at 1.26 Å (126° apart) and 1 C at 1.50 Å", "C3": "3 C (2 at 1.39 and 1 at 1.50 Å)", "C5 and C6": "1 H at 1.08 Å and 2 C at 1.39 Å (C–C–C 119°)", "O1 and O2": "1 C at 1.26 Å", "O3": "2 H at 0.98 Å (107° apart) and 1 Cd at 2.33 Å"}, "lowest_mixture_of_other_formulas": [{"formula": "(NH4)2CO3·H2O", "space_group": "Pnma", "share_of_atoms": 0.436, "formation_energy_eV_per_atom": -0.855, "structure_is_from": "OQMD"}, {"formula": "C", "share_of_atoms": 0.282}, {"formula": "H2O", "space_group": "R-3", "share_of_atoms": 0.154, "formation_energy_eV_per_atom": -1.067, "structure_is_from": "the Materials Project"}, {"formula": "Cd(OH)2", "space_group": "Cm", "share_of_atoms": 0.128, "formation_energy_eV_per_atom": -1.19, "structure_is_from": "the Materials Project"}], "energy_above_that_mixture_meV_per_atom": 139}, "measured": ["The calculation began from the structure of COD 2202234 (Acta Crystallographica E, 2003, doi:10.1107/S1600536803010675).", "Measured: volume 9.86 Å³/atom (293 K, diffraction)."], "structure": {"cell": {"a": 14.27, "b": 6.737, "c": 8.45, "beta": 116.67}, "sites": [["N", "4i", 0.1595, 0, 0.251], ["H", "4i", 0.0839, 0, 0.4105], ["H", "4i", 0.2485, 0, 0.1138], ["H", "4i", 0.4189, 0, 0.3828], ["H", "4i", 0.4193, 0, 0.6831], ["H", "8j", 0.1032, 0.1689, 0.8214], ["H", "8j", 0.1056, 0.33, 0.9596], ["Cd", "2a", 0, 0, 0], ["C", "4i", 0.1594, 0, 0.4089], ["C", "4i", 0.2446, 0, 0.7395], ["C", "4i", 0.2512, 0, 0.5674], ["C", "4i", 0.2518, 0, 0.245], ["C", "4i", 0.347, 0, 0.3964], ["C", "4i", 0.347, 0, 0.5609], ["O", "4i", 0.154, 0, 0.7305], ["O", "4i", 0.3293, 0, 0.8802], ["O", "8j", 0.0597, 0.238, 0.8672]], "relaxed_in": "r²SCAN+rVV10", "before_relaxation": {"source": "a measured one from the Crystallography Open Database", "space_group": "C2/m", "cell": {"a": 14.573, "b": 6.999, "c": 8.545, "beta": 118.01}, "sites": [["N", "4i", 0.1564, 0, 0.2577], ["H", "4i", 0.087, 0, 0.411], ["H", "4i", 0.252, 0, 0.157], ["H", "4i", 0.39, 0, 0.394], ["H", "4i", 0.398, 0, 0.668], ["H", "8j", 0.098, 0.184, 0.833], ["H", "8j", 0.098, 0.309, 0.942], ["Cd", "2a", 0, 0, 0], ["C", "4i", 0.1566, 0, 0.4141], ["C", "4i", 0.2387, 0, 0.7435], ["C", "4i", 0.2466, 0, 0.5754], ["C", "4i", 0.2483, 0, 0.2583], ["C", "4i", 0.3411, 0, 0.4122], ["C", "4i", 0.3408, 0, 0.5726], ["O", "4i", 0.149, 0, 0.7295], ["O", "4i", 0.322, 0, 0.8877], ["O", "8j", 0.0606, 0.2301, 0.8754]]}}, "notes_on_the_results": {"notes": ["DFT reaches this structure both by itself and after a learned potential has taken the relaxation's first steps. No distortion of lower symmetry was looked for, except any that an order of spins or orbitals brings, so the crystal may be unstable against one.", "Its volume ends 6% smaller than in the measured structure from which it began. The calculation leaves out thermal and zero-point expansion.", "The strongest bonds, judged by their lengths, form separate CdC₁₂O₈N₂H₁₆ groups, and the shortest contact between those is H–O at 1.70 Å. Between atoms other than H it is O–O at 2.67 Å.", "No moments survive from a start with parallel spins.", "The band gap is indirect, from the zone-boundary point k = (0.5, 0.5, −0.5) to the zone-boundary point k = (1, 0, 0). The least direct gap lies at the zone-boundary point k = (1, 0, 0). Here k is in the reciprocal axes of the conventional cell."]}, "run_times": {"relaxation_and_ground_state": ["The learned potential PET-MAD, first guess at the structure, which DFT may not use (39 atoms): 41 s on 4 vCPUs (AMD EPYC).", "r²SCAN+rVV10 single point, 2 runs (39 atoms, 30 k-points, spin-polarised): 8 to 11 s each on 16 vCPUs.", "r²SCAN+rVV10 relaxation, 4 runs (39 atoms): from 7 s (120 k-points, 2 steps) to 24 s (30 k-points, 12 steps) on 16 vCPUs, summing to 61 s.", "r²SCAN+rVV10 single point with band energies, 3 runs (39 atoms, 30 k-points): from 7 s (bands at 20 k-points) to 15 s (bands at 76 k-points) on 16 vCPUs, summing to 34 s.", "Together these used 33 vCPU-minutes."]}}